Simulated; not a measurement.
{"formula": "Re", "space_group": "P6_3/mmc", "property": "lattice thermal conductivity", "of": {"temperature_K": 300}, "method": {"name": "the phonons' Boltzmann equation with three-phonon, four-phonon and isotope scattering but none by electrons, and wave-like tunnelling between branches, on forces from r²SCAN", "program": "The DFT code, phono3py 4.13 and FourPhonon 1.3, with our own scripts for the force constants", "known_error": "In our test on six metals, against the lattice's part in published calculations that have the electrons' scattering, three came within 15% and three were about 2 to 4 times too high, and four carbides and nitrides that we checked for their high values were 4 to 9 times too high."}, "notes": ["The conductivity is a mean over directions, for the perfect lattice as it is at 0 K, whether or not that survives to this temperature.", "The force constants were fitted to the forces in 76 randomly displaced supercells.", "In r²SCAN the crystal has no gap, or one of under 0.1 eV. Heat that electrons carry, which is most of a good metal's, is left out, and so is their scattering of phonons. In our test, InAs, InSb and black phosphorus, whose calculated gaps are under 0.1 eV, came within 13% of their measured conductivities. Cu, TiC and θ-TaN came within 15% of the lattice's part in published calculations that have that scattering, but W was 4 times as high. Al was about 2 to 3.5 times as high as published even without it.", "The strongest bonds set the cubic forces' share, which says little of a loosely held atom.", "The carriers' medians are weighted by the heat that each mode carries, and that of the free path needn't be the product of the other two. These medians follow whichever modes still carry the heat, so more scattering can raise them.", "Branches are counted from the lowest at each wavevector.", "The phonons' mesh has 9,375 wavevectors, and a listed mode's share of the heat is that of all its equivalent wavevectors together. The modes nearest Γ also stand for the longer waves that the mesh misses, so their shares, and those of the lowest frequencies, depend on the mesh. The four-phonon rates are sampled at random, so the lifetime and share of a mode that is scattered mostly that way can be far off.", "The grains' walls are taken to scatter every phonon.", "The heat capacity and the diffusivity too are the vibrations' alone.", "The supercells' electrons are smeared by 0.2 eV, which weakens any anomaly that comes from the Fermi surface.", "Wavevectors q are in the reciprocal axes of the conventional cell.", "The values leave out spin–orbit coupling."], "caution": "Some of these results are doubtful; see the notes after them.", "structure": {"cell": {"a": 2.758, "c": 4.462}, "sites": [["Re", "2c", "1/3", "2/3", 0.25]], "relaxed_in": "r²SCAN", "starting_structure": "a measured one from the Crystallography Open Database"}, "values": {"conductivity_W_per_m_K": 55, "conductivity_by_axis_W_per_m_K": {"a": 48, "b": 48, "c": 69}, "isotopically_pure_conductivity_W_per_m_K": 57, "conductivity_in_100_nm_grains_W_per_m_K": 30, "lattice_thermal_diffusivity_mm2_per_s": 20, "isochoric_heat_capacity_MJ_per_m3_K": 2.71, "heat_carriers": {"median_free_path_nm": 70, "median_speed_km_per_s": 2.1, "median_lifetime_ps": 33, "percent_of_heat_capacity_that_carries_half_the_heat": 9.0}, "frequency_below_which_heat_is_carried_cm-1": {"50%": 117, "90%": 149}, "percent_of_heat_by_frequency_cm-1": {"0 to 20": 2, "20 to 40": 9, "40 to 60": 4, "60 to 80": 4, "80 to 100": 11, "100 to 120": 23, "120 to 140": 28, "140 to 160": 14, "over 160": 5}, "percent_of_heat_by_branch": {"1": 16, "2": 25, "3": 22, "4": 22, "5": 11, "6": 4}, "modes_that_carry_the_most_heat": [{"branch": 3, "at": "q = (1/25, 0, 0)", "equivalent_wavevectors": 6, "frequency_cm-1": 30, "speed_km_per_s": 5.3, "lifetime_ps": 400, "percent_of_heat": 3.4}, {"branch": 3, "at": "q = (1/25, 0, 1/15)", "equivalent_wavevectors": 12, "frequency_cm-1": 40, "speed_km_per_s": 5.2, "lifetime_ps": 110, "percent_of_heat": 1.5}, {"branch": 2, "at": "q = (1/25, 0, 0)", "equivalent_wavevectors": 6, "frequency_cm-1": 16, "speed_km_per_s": 2.8, "lifetime_ps": 490, "percent_of_heat": 1.1}, {"branch": 1, "at": "q = (1/25, 0, 1/15)", "equivalent_wavevectors": 12, "frequency_cm-1": 22, "speed_km_per_s": 2.9, "lifetime_ps": 180, "percent_of_heat": 0.8}, {"branch": 2, "at": "q = (1/25, 0, 1/15)", "equivalent_wavevectors": 12, "frequency_cm-1": 24, "speed_km_per_s": 3.2, "lifetime_ps": 130, "percent_of_heat": 0.7}, {"branch": 4, "at": "q = (3/25, 2/25, 2/15)", "equivalent_wavevectors": 24, "frequency_cm-1": 128, "speed_km_per_s": 3.7, "lifetime_ps": 46, "percent_of_heat": 0.5}, {"branch": 3, "at": "q = (3/25, 1/25, 1/15)", "equivalent_wavevectors": 24, "frequency_cm-1": 104, "speed_km_per_s": 4.2, "lifetime_ps": 34, "percent_of_heat": 0.5}, {"branch": 4, "at": "q = (4/25, 1/25, 1/15)", "equivalent_wavevectors": 24, "frequency_cm-1": 126, "speed_km_per_s": 3.6, "lifetime_ps": 49, "percent_of_heat": 0.5}], "heat_capacity_weighted_anharmonic_linewidth_percent_of_frequency": 0.3, "cubic_forces_at_classical_thermal_displacements_percent_of_harmonic": 12, "four_phonon_percent_of_heat_carrying_phonons_scattering": 18, "tunnelling_percent_of_conductivity": 0}, "measured": ["Measured: thermal conductivity 47.9 W/(m K) (hcp, 300 K).", "Measured: thermal conductivity 49 W/(m K) (273 K).", "Measured: thermal conductivity 0.48 W/(cm K) (hcp, 298 K).", "Measured: thermal conductivity 48.1 W/(m K) (hcp, 293 K)."], "ground_state": {"method": "r²SCAN", "program": "dft", "energy_above_hull_meV_per_atom": 0, "magnetic_order": "none"}, "notes_on_the_results": {"notes": ["Its phonons live so long that scattering by electrons, which is left out, may well dominate. So the conductivity may be several times too high, and fall too fast with temperature.", "The conductivity would be 31% higher without four-phonon scattering, and 12% lower in the relaxation-time approximation.", "Our own correction for the longest sound waves, which phono3py's mesh samples poorly, gives 4% of the conductivity.", "A separate calculation of its harmonic spectrum, by frozen waves, found no imaginary mode at its own wavevectors.", "The remaining notes are on the crystal's structure and ground state.", "Learned potentials relaxed some other structures of this formula and put them higher, and DFT didn't calculate them, so one may still be lower."]}, "run_times": {"this_property": ["Drawing of randomly displaced supercells: 1 s on 4 vCPUs (Intel Xeon).", "r²SCAN single point, 72 runs: from 8 s (20 atoms, 60 k-points) to 61 s (30 atoms, 144 k-points) on 16 vCPUs, summing to 22 min.", "r²SCAN single point, 8 runs: from 32 s (18 atoms, 60 k-points) to 43 s (18 atoms, 4×4×4 k-mesh) on 4 vCPUs (AMD EPYC), summing to 5.1 min.", "phono3py and FourPhonon, phonon Boltzmann transport with three-phonon scattering and randomly sampled four-phonon processes, after a fit of force constants to given forces (2 atoms, 9,375 three-phonon q-points): 5.7 min on 16 vCPUs (AMD EPYC).", "Together these used 7.6 vCPU-hours."]}}